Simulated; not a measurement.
{"step": "Al(C2H5)2(acac)* → Al(C2H5)(acac)* + C2H5*", "abbreviations": {"acac": "acetylacetonate, C5H7O2"}, "face": "RuAl(100)", "about": "Part of a network of reactions for the thermal atomic layer deposition of RuAl on itself. The slab was cut from the crystal at rev-vdW-DF2's lattice (a = 2.993 Å), and is 8.8 Å thick, with its lowest 57% of atoms held and Al outermost. In rev-vdW-DF2 it had the lowest surface energy of 8 endings of 5 low-index faces that aren't polar, each in its smallest cell, at chemical potentials midway between those of the film's equilibria with its two neighbouring solids. In rev-vdW-DF2's tests of this slab with Cl, CO and an adatom, a finer k-mesh than the energies' moved an energy of adsorption by up to 0.02 eV (0.9%), a wider cell (where the site was the same) by 0.02 eV (0.9%), and more held layers by 0.02 eV (1.2%), where the percentages are of those energies' mean size.", "method": "Plane-wave PAW DFT in our DFT code. rev-vdW-DF2 made the structures and vibrations, from starts that learned potentials proposed, and r²SCAN+rVV10, optB88-vdW and RPBE are single points on those structures. optB88-vdW is close kin to rev-vdW-DF2, so their agreement shows little, and RPBE has no dispersion, so it binds large fragments too weakly. A star marks what is adsorbed. Each fragment is alone in its cell on a clean face, where a film that grows is crowded and rough. Energies are electronic, with no zero-point energy unless they say so. The slab is Al72Ru54, with its lowest 72 atoms held, in a cell of 1.61 nm² by 27.5 Å, with a dipole correction. Its k-mesh is 2×2 shifted for structures and 3×3 for energies, which are extrapolated from a Gaussian smearing of 0.2 eV. Each energy had a search for lower electronic states. rev-vdW-DF2's also tested for a magnet, and the other methods have spin only where it found one. Wavenumbers are with the slab held still, so by the reduced mass the stretch of a bond to one of its atoms is too low, by up to about half where that atom is much the lighter. Reactants and products are each at their lowest found, and apart, from runs that aren't among those timed here. Free molecules and solids were relaxed in rev-vdW-DF2 too, in cells and meshes of their own, and each method has one cutoff for them and the slab. Atoms count as bonded within 1.22 times the sum of their covalent radii plus 0.1 Å, and hollows of different stacking aren't told apart.", "search": "The learned potential PET-MAD began 18 scans and 40 guesses with the bonds half made, and refined the lowest, which it also tried at 24 other places. Another learned potential climbed from 32 copies of the lowest tops. DFT tried 3 of the lowest paths, and a lower one may exist. Moves between sites and conformers are taken to be faster than the step. One calculator jumped between all these structures, which is the likely cause of any warning on its trajectory's energy.", "known_errors": ["Against 15 barriers of small molecules on Ru, Rh, Ir and NiAl, derived from measurements (three are those of functionals that match molecular beams, one of them RPBE), the mean absolute error was 0.41 eV (46% of the mean size) in rev-vdW-DF2, 0.50 (55%) in r²SCAN+rVV10, 0.35 (39%) in optB88-vdW and 0.16 (18%) in RPBE. On average rev-vdW-DF2 put the 7 from the gas 0.56 eV (77%) too low, the 5 splittings on the surface 0.29 eV (31%) too low and the 3 recombinations 0.28 eV (22%) too high. In rev-vdW-DF2, 29 differences between them of over 0.2 eV (0.87 on average) were 58% off, and 86% had the right sign. So rev-vdW-DF2 missed our pass mark (0.2 eV and 25%, with differences under 50% off and 85% right in sign). RPBE met it. Trends between faces are barely tested. No measured case had a halogen, a precursor or a large ligand, or was on Mo or a silicide.", "In all 26 whole reactions that were checked against tabulated enthalpies (of metal halides, carbonyls and RuO₄), all four methods put the way from the gaseous precursor to the film too far uphill, by a mean 1.6 to 1.9 eV a molecule (47% to 57% of the mean size). Their spread doesn't show this error, and how it's shared among the steps is unknown.", "A random 162 steps were searched again on PET-MAD alone, about three times as hard and from another seed. In rev-vdW-DF2 its top was over 0.1 eV lower (about 14% of a typical barrier) in 24, and that much higher in 11. Only 10 of the lower ones were converged saddles that lead to the products, and those were at most 0.5 eV lower.", "As a test of the program alone, VASP made r²SCAN+rVV10 single points on the same structures for 1099 steps of smaller fragments without spin. Its barriers differed from our DFT code's by a mean 0.004 eV (0.6% of their mean size), and by at most 0.03."], "outcome": "The top is a saddle that was converged on DFT's forces, with a negative curvature along its mode. DFT relaxations from its two sides gave the structures before and after it. Those could stop at 0.05 eV/Å, so either may be a shelf and no true minimum.", "top_above_the_reactants_eV": {"rev-vdW-DF2": 0.53, "r²SCAN+rVV10": 0.5, "optB88-vdW": 0.57, "RPBE": 0.62, "range": "0.12 eV, 22% of their mean size (0.07 eV without RPBE)"}, "top_above_the_free_molecule_eV": {"rev-vdW-DF2": -2.19, "r²SCAN+rVV10": -2.22, "optB88-vdW": -2.34, "RPBE": -0.14, "range": "2.20 eV, 128% of their mean size (0.15 eV without RPBE)", "signs": "agree"}, "reaction_energy_eV": {"rev-vdW-DF2": -0.11, "r²SCAN+rVV10": -0.06, "optB88-vdW": -0.1, "RPBE": -0.23, "range": "0.17 eV, 136% of their mean size (0.05 eV without RPBE)", "signs": "agree"}, "rates": {"about": "By transition-state theory, at kT/h over the highest in free energy of the top and the two sides, with no tunnelling, diffusion or count of equivalent paths. Where two fragments meet, a constant is per site, and is to be multiplied by both coverages. The adsorbate's atoms vibrate harmonically on a rigid slab, with imaginary modes and those under 50 cm⁻¹ raised to that, which understates the entropy of what is loosely bound.", "°C": [200, 300, 400], "forward": {"rev-vdW-DF2_zero_point_change_to_the_top_eV": 0.01, "rev-vdW-DF2_prefactor_over_the_top_at_300_°C_per_s": "1.2e+12", "log10_rate_constant_per_s": {"rev-vdW-DF2": [6.4, 7.4, 8.1], "r²SCAN+rVV10": [6.6, 7.6, 8.3], "optB88-vdW": [6.0, 7.0, 7.8], "RPBE": [5.4, 6.6, 7.4], "range": [1.2, 1.0, 0.9], "range_without_RPBE": [0.6, 0.6, 0.5]}}, "backward": {"rev-vdW-DF2_zero_point_change_to_the_top_eV": 0.02, "rev-vdW-DF2_prefactor_over_the_top_at_300_°C_per_s": "4.5e+11", "log10_rate_constant_per_s": {"rev-vdW-DF2": [4.6, 5.8, 6.7], "r²SCAN+rVV10": [5.4, 6.5, 7.2], "optB88-vdW": [4.4, 5.6, 6.5], "RPBE": [2.3, 3.9, 5.1], "range": [3.1, 2.6, 2.1], "range_without_RPBE": [1.0, 0.9, 0.7]}}, "from_the_gas": {"about": "Of an ideal gas that is trapped at every collision, and then either leaves or takes this step, on 15 sites a nm².", "collisions_per_site_and_s_at_10_Pa": [5900.0, 5400.0, 5000.0], "log10_chance_per_collision": {"rev-vdW-DF2": [0.0, 0.0, 0.0], "r²SCAN+rVV10": [0.0, 0.0, 0.0], "optB88-vdW": [0.0, 0.0, 0.0], "RPBE": [-7.6, -7.8, -7.9], "range": [7.6, 7.8, 7.9], "range_without_RPBE": [0.0, 0.0, 0.0]}}}, "in_rev-vdW-DF2": {"apart": {"Al(C2H5)2(acac)*": "C to 1 Al (×2); O to 1 Al (×2)", "Al(C2H5)(acac)*": "Al to 3 Al and 1 Ru; C to 1 Al; O to 1 Al (×2)", "C2H5*": "C to 1 Al"}, "along_the_path": {"before": {"eV_against_the_top_on_the_structures_mesh": -0.47, "parting_Al1–C2_Å": 1.99, "bonded": "C to 1 Al; O to 1 Al (×2)"}, "top": {"eV_against_the_top_on_the_structures_mesh": 0.0, "parting_Al1–C2_Å": 2.21, "bonded": "Al to 3 Al; C to 1 Al (×2); H to 1 Al; O to 1 Al (×2)"}, "after": {"eV_against_the_top_on_the_structures_mesh": -0.41, "parting_Al1–C2_Å": 3.38, "bonded": "Al to 3 Al and 1 Ru; C to 1 Al (×2); O to 1 Al (×2)"}}, "at_the_top": {"bonds_to_the_slab_Å": {"Al1–Al(s)": [2.87, 3.06, 3.08], "C2–Al(s)": [2.27], "H3–Al(s)": [2.0], "C20–Al(s)": [2.2], "O21–Al(s)": [1.87], "O29–Al(s)": [1.86]}, "own_bonds_Å": {"Al1–C2": 2.21, "C2–C5": 1.54, "Al1–C9": 1.99, "C9–C12": 1.54, "C16–C20": 1.52, "Al1–O21": 1.85, "C20–O21": 1.5, "C20–C22": 1.47, "C22–C24": 1.36, "C24–C25": 1.5, "Al1–O29": 1.96, "C24–O29": 1.4}, "bader_charge_e": -1.95, "bader_charges_e": {"Al1": 2.24, "C2": -0.79, "C5": 0.02, "C9": -0.6, "C12": 0.02, "C16": 0.04, "C20": -0.09, "O21": -1.43, "C22": -0.07, "C24": 0.38, "C25": 0.03, "O29": -1.45}, "work_function_eV": {"clean": 3.39, "with_it": 3.46}, "largest_move_of_a_slab_atom_Å": 0.26, "wavenumbers_cm-1": "33i 66 73 88 93 100 118 137 145 170 178 190 194 202 214 234 245 257 272 308 328 338 356 372 389 424 473 511 533 553 576 606 663 693 733 826 860 881 908 923 934 952 963 964 989 1004 1012 1044 1140 1171 1176 1176 1213 1221 1283 1344 1352 1353 1357 1385 1405 1412 1413 1427 1429 1437 1442 1445 1457 1587 2753 2891 2896 2903 2904 2921 2940 2943 2947 2952 2955 2960 2970 2979 2987 3018 3048", "structure_Å": "Al1 0.00 0.00 2.33; C2 -0.25 2.19 2.46; H3 -0.56 3.13 1.94; H4 -1.11 2.05 3.13; C5 1.01 2.58 3.25; H6 1.85 2.81 2.56; H7 0.84 3.47 3.88; H8 1.36 1.78 3.91; C9 -0.75 -0.26 4.16; H10 -0.52 0.58 4.84; H11 -0.30 -1.16 4.61; C12 -2.28 -0.45 4.08; H13 -2.78 0.44 3.65; H14 -2.55 -1.30 3.44; H15 -2.74 -0.62 5.07; C16 3.74 -0.85 3.12; H17 4.31 -0.01 2.69; H18 3.28 -0.49 4.06; H19 4.45 -1.65 3.37; C20 2.69 -1.34 2.13; O21 1.78 -0.17 1.87; C22 1.94 -2.51 2.62; H23 2.55 -3.24 3.16; C24 0.62 -2.79 2.52; C25 -0.07 -3.92 3.21; H26 -0.71 -3.54 4.03; H27 0.65 -4.64 3.62; H28 -0.74 -4.46 2.51; O29 -0.26 -1.89 1.91; Al(s) -0.49 -2.03 0.06; Al(s) -0.45 2.15 0.20; Al(s) 1.70 0.11 0.02; Al(s) 3.60 -1.92 0.21"}}, "notes": ["Whatever has over nine atoms other than H is in a wider cell than the rest. Each energy is taken against its own cell's clean slab.", "No barrier was sought between the gas and its adsorbed state."], "run_times": ["a search for a fragment's poses with the learned potential PET-MAD (155 atoms): 1,486 s on 16 vCPUs (AMD EPYC).", "a search for a step's saddles with the learned potential PET-MAD (155 atoms): 2,450 s on 16 vCPUs (AMD EPYC).", "rev-vdW-DF2 search for a saddle and its ends in our DFT code, with the learned potential PET-MAD choosing the steps (155 atoms): 1,348 s on 16 vCPUs (AMD EPYC).", "rev-vdW-DF2 relaxation of a slab in our DFT code (126 atoms): 84 s on 16 vCPUs (AMD EPYC).", "rev-vdW-DF2 single point on a slab in our DFT code, with a search for lower electronic states, 3 runs (126 to 155 atoms): 52 to 442 s each on 16 vCPUs (AMD EPYC).", "r²SCAN+rVV10 single point on a slab in our DFT code, with a search for lower electronic states, 2 runs (126 to 155 atoms): 191 to 325 s each on 16 vCPUs (AMD EPYC).", "optB88-vdW single point on a slab in our DFT code, with a search for lower electronic states, 2 runs (126 to 155 atoms): 91 to 158 s each on 16 vCPUs (AMD EPYC, Intel Xeon).", "RPBE single point on a slab in our DFT code, with a search for lower electronic states, 2 runs (126 to 155 atoms): 55 to 63 s each on 16 vCPUs (AMD EPYC).", "searches for saddles and their ends with a learned potential, and not DFT (155 atoms): 31 s on one shared H100.", "rev-vdW-DF2 force constants of an adsorbate by finite differences in our DFT code, 5 runs (155 atoms): 785 to 1,055 s each on 16 vCPUs (AMD EPYC)."]}